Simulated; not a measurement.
{"series": "Ions by the loss of NH2 from the primary amines RNH2, in the gas", "what_changes": "the group R", "about": "These values are gathered from the members' own records, and the series may have further members that aren't given here. A pair of members is compared in the methods that have both. The methods disagree on it if two put it in opposite orders, each by more than any stated margin, and it's otherwise too close to tell if one is within that margin. Signs are counted likewise. A percentage is null where the mean size is within the margin. Agreement between methods doesn't show that they're right.", "quantities": [{"quantity": "the threshold at 0 K of dissociative attachment, with the electron on what is lost, in eV", "methods_and_checks": ["A threshold is the least energy that an electron has to bring for the parts at rest, with no barrier or resonance calculated, and a negative one means that the step gives out energy. Single points in PySCF, in a triple-zeta basis with diffuse functions (quadruple zeta for CCSD(T)), on ωB97X-D3(BJ) structures, with a shared spin–orbit shift and, unless the value is vertical, zero-point energy. A member may never have been made. Each ion has the lowest form that any start reached. Other isomers weren't searched for, and may lie lower. Thresholds of attachment aren't checked against measurements."], "members": [{"member": "e⁻ + MeNH2 → CH3 + NH2⁻", "ωB97M-V": 2.91, "PBE0-D3(BJ)": 2.96, "r²SCAN-D4": 2.7, "B2GP-PLYP-D3(BJ)": 2.81, "CCSD(T)": 2.8}, {"member": "e⁻ + EtNH2 → C2H5 + NH2⁻", "ωB97M-V": 2.92, "PBE0-D3(BJ)": 2.94, "r²SCAN-D4": 2.7, "B2GP-PLYP-D3(BJ)": 2.84, "CCSD(T)": 2.84}, {"member": "e⁻ + nPrNH2 → nPr + NH2⁻", "ωB97M-V": 2.94, "PBE0-D3(BJ)": 2.96, "r²SCAN-D4": 2.72, "B2GP-PLYP-D3(BJ)": 2.85, "CCSD(T)": 2.86}, {"member": "e⁻ + iPrNH2 → iPr + NH2⁻", "ωB97M-V": 2.92, "PBE0-D3(BJ)": 2.91, "r²SCAN-D4": 2.69, "B2GP-PLYP-D3(BJ)": 2.85, "CCSD(T)": 2.88}, {"member": "e⁻ + nBuNH2 → nBu + NH2⁻", "ωB97M-V": 2.94, "PBE0-D3(BJ)": 2.96, "r²SCAN-D4": 2.72, "B2GP-PLYP-D3(BJ)": 2.86, "CCSD(T)": 2.86}, {"member": "e⁻ + tBuNH2 → tBu + NH2⁻", "ωB97M-V": 2.92, "PBE0-D3(BJ)": 2.86, "r²SCAN-D4": 2.65, "B2GP-PLYP-D3(BJ)": 2.85, "CCSD(T)": 2.9}, {"member": "e⁻ + nHexNH2 → CH3CH2CH2CH2CH2CH2 + NH2⁻", "ωB97M-V": 2.96, "PBE0-D3(BJ)": 2.97, "r²SCAN-D4": 2.73, "B2GP-PLYP-D3(BJ)": 2.88, "CCSD(T)": 2.88}, {"member": "e⁻ + H2NCH2CH2NH2 → NH2CH2CH2 + NH2⁻", "ωB97M-V": 3.0, "PBE0-D3(BJ)": 3.01, "r²SCAN-D4": 2.77, "B2GP-PLYP-D3(BJ)": 2.91, "CCSD(T)": 2.91}, {"member": "e⁻ + aniline → Ph + NH2⁻", "ωB97M-V": 3.81, "PBE0-D3(BJ)": 3.86, "r²SCAN-D4": 3.64, "B2GP-PLYP-D3(BJ)": 3.76, "CCSD(T)": 3.68}], "agreement": {"margin": 0.05, "all methods": {"on_each_member's_sign": {"agree": 9, "disagree": 0}, "on_each_pair's_order": {"agree": 9, "disagree": 2, "too_close_to_tell": 25}}, "PBE0-D3(BJ) against ωB97M-V": {"on_each_member's_sign": {"agree": 9, "disagree": 0}, "on_each_pair's_order": {"agree": 11, "disagree": 0, "too_close_to_tell": 25}, "mean_difference": 0.0122, "mean_absolute_difference_as_percent_of_the_mean_size": 0.9, "mean_absolute_difference_in_changes_between_members_as_percent_of_their_mean_size": 16.5}, "r²SCAN-D4 against ωB97M-V": {"on_each_member's_sign": {"agree": 9, "disagree": 0}, "on_each_pair's_order": {"agree": 12, "disagree": 0, "too_close_to_tell": 24}, "mean_difference": -0.222, "mean_absolute_difference_as_percent_of_the_mean_size": 7.3, "mean_absolute_difference_in_changes_between_members_as_percent_of_their_mean_size": 12.4}, "B2GP-PLYP-D3(BJ) against ωB97M-V": {"on_each_member's_sign": {"agree": 9, "disagree": 0}, "on_each_pair's_order": {"agree": 13, "disagree": 0, "too_close_to_tell": 23}, "mean_difference": -0.0789, "mean_absolute_difference_as_percent_of_the_mean_size": 2.6, "mean_absolute_difference_in_changes_between_members_as_percent_of_their_mean_size": 7.6}, "CCSD(T) against ωB97M-V": {"on_each_member's_sign": {"agree": 9, "disagree": 0}, "on_each_pair's_order": {"agree": 10, "disagree": 0, "too_close_to_tell": 26}, "mean_difference": -0.0789, "mean_absolute_difference_as_percent_of_the_mean_size": 2.6, "mean_absolute_difference_in_changes_between_members_as_percent_of_their_mean_size": 17.0}}}, {"quantity": "the threshold at 0 K of dissociative ionisation, in eV", "methods_and_checks": ["A threshold is the least energy that an electron has to bring for the parts at rest, with no barrier or resonance calculated, and a negative one means that the step gives out energy. Single points in PySCF, in a triple-zeta basis with diffuse functions (quadruple zeta for CCSD(T)), on ωB97X-D3(BJ) structures, with a shared spin–orbit shift and, unless the value is vertical, zero-point energy. A member may never have been made. Each ion has the lowest form that any start reached. Other isomers weren't searched for, and may lie lower. The check that follows covers only the members that are marked as within it. On 16 measured thresholds of dissociative ionisation (of halomethanes, three hydrides and three carbonyls), ωB97M-V is off by a mean of 0.25 eV (2.1%), which passes the limit of 3% that was set beforehand, as do its trends."], "members": [{"member": "e⁻ + MeNH2 → CH3⁺ + NH2 + 2 e⁻", "note": "It's within the check.", "ωB97M-V": 13.32, "PBE0-D3(BJ)": 13.49, "r²SCAN-D4": 13.38, "B2GP-PLYP-D3(BJ)": 13.24, "CCSD(T)": 13.33}, {"member": "e⁻ + EtNH2 → C2H5⁺ + NH2 + 2 e⁻", "note": "It's within the check.", "ωB97M-V": 11.59, "PBE0-D3(BJ)": 11.65, "r²SCAN-D4": 11.52, "B2GP-PLYP-D3(BJ)": 11.57, "CCSD(T)": 11.65}, {"member": "e⁻ + nPrNH2 → nPr⁺ (rearranged) + NH2 + 2 e⁻", "note": "nPr⁺ has 1 stretched or broken C–H bond (1.97 Å) and 1 new C–H contact at a bonding distance (1.12 Å). So this value isn't comparable with an intact ion's.", "ωB97M-V": 10.69, "PBE0-D3(BJ)": 10.7, "r²SCAN-D4": 10.5, "B2GP-PLYP-D3(BJ)": 10.68, "CCSD(T)": 10.86}, {"member": "e⁻ + iPrNH2 → iPr⁺ + NH2 + 2 e⁻", "note": "It's within the check.", "ωB97M-V": 10.84, "PBE0-D3(BJ)": 10.82, "r²SCAN-D4": 10.64, "B2GP-PLYP-D3(BJ)": 10.83, "CCSD(T)": 11.02}, {"member": "e⁻ + nBuNH2 → nBu⁺ (rearranged) + NH2 + 2 e⁻", "note": "nBu⁺ has 1 stretched or broken C–H bond (2.02 Å) and 1 new C–H contact at a bonding distance (1.11 Å). So this value isn't comparable with an intact ion's.", "ωB97M-V": 10.56, "PBE0-D3(BJ)": 10.54, "r²SCAN-D4": 10.35, "B2GP-PLYP-D3(BJ)": 10.55, "CCSD(T)": 10.72}, {"member": "e⁻ + tBuNH2 → tBu⁺ + NH2 + 2 e⁻", "note": "It's within the check.", "ωB97M-V": 10.21, "PBE0-D3(BJ)": 10.14, "r²SCAN-D4": 9.97, "B2GP-PLYP-D3(BJ)": 10.2, "CCSD(T)": 10.43}, {"member": "e⁻ + nHexNH2 → CH3CH2CH2CH2CH2CH2⁺ (rearranged) + NH2 + 2 e⁻", "note": "CH3CH2CH2CH2CH2CH2⁺ has 1 stretched or broken C–H bond (2.06 Å) and 1 new C–H contact at a bonding distance (1.11 Å). So this value isn't comparable with an intact ion's.", "ωB97M-V": 10.39, "PBE0-D3(BJ)": 10.33, "r²SCAN-D4": 10.15, "B2GP-PLYP-D3(BJ)": 10.36, "CCSD(T)": 10.51}, {"member": "e⁻ + H2NCH2CH2NH2 → NH2CH2CH2⁺ (rearranged) + NH2 + 2 e⁻", "note": "NH2CH2CH2⁺ has 1 stretched or broken C–H bond (2.09 Å) and 1 new C–H contact at a bonding distance (1.10 Å). So this value isn't comparable with an intact ion's.", "ωB97M-V": 8.84, "PBE0-D3(BJ)": 8.83, "r²SCAN-D4": 8.65, "B2GP-PLYP-D3(BJ)": 8.76, "CCSD(T)": 8.9}, {"member": "e⁻ + aniline → Ph⁺ + NH2 + 2 e⁻", "note": "It's within the check.", "ωB97M-V": 12.56, "PBE0-D3(BJ)": 12.65, "r²SCAN-D4": 12.41, "B2GP-PLYP-D3(BJ)": 12.57, "CCSD(T)": 12.63}], "agreement": {"margin": 0.05, "all methods": {"on_each_member's_sign": {"agree": 9, "disagree": 0}, "on_each_pair's_order": {"agree": 36, "disagree": 0}}, "PBE0-D3(BJ) against ωB97M-V": {"on_each_member's_sign": {"agree": 9, "disagree": 0}, "on_each_pair's_order": {"agree": 36, "disagree": 0}, "mean_difference": 0.0167, "mean_absolute_difference_as_percent_of_the_mean_size": 0.5, "mean_absolute_difference_in_changes_between_members_as_percent_of_their_mean_size": 5.8}, "r²SCAN-D4 against ωB97M-V": {"on_each_member's_sign": {"agree": 9, "disagree": 0}, "on_each_pair's_order": {"agree": 36, "disagree": 0}, "mean_difference": -0.159, "mean_absolute_difference_as_percent_of_the_mean_size": 1.6, "mean_absolute_difference_in_changes_between_members_as_percent_of_their_mean_size": 6.7}, "B2GP-PLYP-D3(BJ) against ωB97M-V": {"on_each_member's_sign": {"agree": 9, "disagree": 0}, "on_each_pair's_order": {"agree": 36, "disagree": 0}, "mean_difference": -0.0267, "mean_absolute_difference_as_percent_of_the_mean_size": 0.3, "mean_absolute_difference_in_changes_between_members_as_percent_of_their_mean_size": 2.2}, "CCSD(T) against ωB97M-V": {"on_each_member's_sign": {"agree": 9, "disagree": 0}, "on_each_pair's_order": {"agree": 36, "disagree": 0}, "mean_difference": 0.117, "mean_absolute_difference_as_percent_of_the_mean_size": 1.1, "mean_absolute_difference_in_changes_between_members_as_percent_of_their_mean_size": 5.5}}}, {"quantity": "the threshold at 0 K of dissociative attachment, with the electron on what remains, in eV", "methods_and_checks": ["A threshold is the least energy that an electron has to bring for the parts at rest, with no barrier or resonance calculated, and a negative one means that the step gives out energy. Single points in PySCF, in a triple-zeta basis with diffuse functions (quadruple zeta for CCSD(T)), on ωB97X-D3(BJ) structures, with a shared spin–orbit shift and, unless the value is vertical, zero-point energy. A member may never have been made. Each ion has the lowest form that any start reached. Other isomers weren't searched for, and may lie lower. Thresholds of attachment aren't checked against measurements."], "members": [{"member": "e⁻ + MeNH2 → CH3⁻ + NH2", "ωB97M-V": 3.53, "PBE0-D3(BJ)": 3.57, "r²SCAN-D4": 3.36, "B2GP-PLYP-D3(BJ)": 3.51, "CCSD(T)": 3.47}, {"member": "e⁻ + EtNH2 → C2H5⁻ + NH2", "ωB97M-V": 3.84, "PBE0-D3(BJ)": 3.87, "r²SCAN-D4": 3.67, "B2GP-PLYP-D3(BJ)": 3.82, "CCSD(T)": 3.79}, {"member": "e⁻ + nPrNH2 → nPr⁻ + NH2", "ωB97M-V": 3.68, "PBE0-D3(BJ)": 3.68, "r²SCAN-D4": 3.46, "B2GP-PLYP-D3(BJ)": 3.63, "CCSD(T)": 3.6}, {"member": "e⁻ + iPrNH2 → iPr⁻ + NH2", "ωB97M-V": 3.89, "PBE0-D3(BJ)": 3.86, "r²SCAN-D4": 3.64, "B2GP-PLYP-D3(BJ)": 3.84, "CCSD(T)": 3.83}, {"member": "e⁻ + nBuNH2 → nBu⁻ + NH2", "ωB97M-V": 3.64, "PBE0-D3(BJ)": 3.67, "r²SCAN-D4": 3.44, "B2GP-PLYP-D3(BJ)": 3.62, "CCSD(T)": 3.57}, {"member": "e⁻ + tBuNH2 → tBu⁻ + NH2", "ωB97M-V": 3.73, "PBE0-D3(BJ)": 3.64, "r²SCAN-D4": 3.42, "B2GP-PLYP-D3(BJ)": 3.63, "CCSD(T)": 3.64}, {"member": "e⁻ + nHexNH2 → CH3CH2CH2CH2CH2CH2⁻ + NH2", "ωB97M-V": 3.6, "PBE0-D3(BJ)": 3.62, "r²SCAN-D4": 3.38, "B2GP-PLYP-D3(BJ)": 3.57, "CCSD(T)": 3.53}, {"member": "e⁻ + H2NCH2CH2NH2 → NH2CH2CH2⁻ + NH2", "ωB97M-V": 3.42, "PBE0-D3(BJ)": 3.43, "r²SCAN-D4": 3.22, "B2GP-PLYP-D3(BJ)": 3.37, "CCSD(T)": 3.35}, {"member": "e⁻ + aniline → Ph⁻ + NH2", "ωB97M-V": 3.36, "PBE0-D3(BJ)": 3.48, "r²SCAN-D4": 3.31, "B2GP-PLYP-D3(BJ)": 3.35, "CCSD(T)": 3.28}], "agreement": {"margin": 0.05, "all methods": {"on_each_member's_sign": {"agree": 9, "disagree": 0}, "on_each_pair's_order": {"agree": 27, "disagree": 1, "too_close_to_tell": 8}}, "PBE0-D3(BJ) against ωB97M-V": {"on_each_member's_sign": {"agree": 9, "disagree": 0}, "on_each_pair's_order": {"agree": 28, "disagree": 0, "too_close_to_tell": 8}, "mean_difference": 0.0144, "mean_absolute_difference_as_percent_of_the_mean_size": 1.1, "mean_absolute_difference_in_changes_between_members_as_percent_of_their_mean_size": 29.3}, "r²SCAN-D4 against ωB97M-V": {"on_each_member's_sign": {"agree": 9, "disagree": 0}, "on_each_pair's_order": {"agree": 27, "disagree": 1, "too_close_to_tell": 8}, "mean_difference": -0.199, "mean_absolute_difference_as_percent_of_the_mean_size": 5.5, "mean_absolute_difference_in_changes_between_members_as_percent_of_their_mean_size": 36.3}, "B2GP-PLYP-D3(BJ) against ωB97M-V": {"on_each_member's_sign": {"agree": 9, "disagree": 0}, "on_each_pair's_order": {"agree": 30, "disagree": 0, "too_close_to_tell": 6}, "mean_difference": -0.0389, "mean_absolute_difference_as_percent_of_the_mean_size": 1.1, "mean_absolute_difference_in_changes_between_members_as_percent_of_their_mean_size": 14.0}, "CCSD(T) against ωB97M-V": {"on_each_member's_sign": {"agree": 9, "disagree": 0}, "on_each_pair's_order": {"agree": 32, "disagree": 0, "too_close_to_tell": 4}, "mean_difference": -0.07, "mean_absolute_difference_as_percent_of_the_mean_size": 1.9, "mean_absolute_difference_in_changes_between_members_as_percent_of_their_mean_size": 6.7}}}]}